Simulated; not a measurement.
{"formula": "Mg4Pd2GeSi", "space_group": "P-6m2", "property": "orbital make-up of the electronic states", "method": {"name": "r²SCAN, with Löwdin's projections of the states", "program": "our DFT code", "known_error": "In our tests on 61 crystals, our DFT code and VASP agreed within 0.05 eV on a centre and 1 point on a share nine times in ten, but another choice of orbitals often changes a share by 10 to 60% of itself, and typically moves a centre by 0.1 eV, or by 0.3 for an early metal's d and 0.7 for a metal's p."}, "notes": ["Our DFT code projects the states on free atoms' orbitals, made orthogonal by Löwdin's method, and our own script averages over energy, so counts and shares are approximate.", "A shell's centre is the mean energy of the middle 80% of its filled states, over all its element's atoms, and its marks are the means around their 10% and 90% points. Its count includes its share of the bonds, so a formally empty shell has one too.", "Energies are from the Fermi level, and states are counted down to −12 eV, or −17 for Ge 4s, Ge 4p and Si 3p. A shell may have gaps between its marks, so its centre is a mean and needn't be a level. Weight in a distant band can pull a mark far out, and the centre too.", "Densities of states are of both spins, and are converged to about 5%, except beside narrow peaks and in dips. Those at the Fermi level are averaged over about 0.1 eV, so beside a steep edge they take in its tail.", "The rest of the states lies in shells that aren't named, such as most elements' outer s, or in no orbital, as between the atoms. Most metals' empty p shells aren't projected on, so their neighbours' counts and shares take in part of that weight."], "values": {"filled_shells": {"Pd 4d": {"electrons_per_atom": 9.4, "centre_eV": -4.4, "lower_mark_eV": -5.7, "upper_mark_eV": -2.9}, "Ge 4s": {"electrons_per_atom": 1.6, "centre_eV": -9.29, "lower_mark_eV": -10.7, "upper_mark_eV": -3.2}, "Ge 4p": {"electrons_per_atom": 3.7, "centre_eV": -3.58, "lower_mark_eV": -6.2, "upper_mark_eV": -1.0}, "Si 3p": {"electrons_per_atom": 3.7, "centre_eV": -3.55, "lower_mark_eV": -6.2, "upper_mark_eV": -1.0}}, "states_at_the_fermi_level_per_eV_per_atom": 0.27, "mean_states_per_eV_per_atom_in_ranges_from_the_fermi_level": {"−1.5 to 0 eV": 0.23, "−0.3 to 0 eV": 0.2, "0 to 0.3 eV": 0.33, "0 to 1.5 eV": 0.3}, "shares_at_the_fermi_level_percent": {"Si 3p": 24, "Ge 4p": 22, "Pd 4d": 15, "Ge 4s": 2, "the rest": 38}, "states_at_the_fermi_level_per_eV_per_atom_of_its_element": {"Pd 4d": 0.16, "Ge 4s": 0.04, "Ge 4p": 0.48, "Si 3p": 0.52}}, "structure": {"cell": {"a": 4.336, "c": 8.583}, "sites": [["Mg", "2g", 0, 0, 0.3366], ["Mg", "2h", "1/3", "2/3", 0.1664], ["Pd", "1a", 0, 0, 0], ["Pd", "1d", "1/3", "2/3", 0.5], ["Ge", "1e", "2/3", "1/3", 0], ["Si", "1f", "2/3", "1/3", 0.5]], "relaxed_in": "r²SCAN", "starting_structure": "a calculated one from the Open Quantum Materials Database"}, "ground_state": {"method": "r²SCAN", "program": "our DFT code", "energy_above_hull_meV_per_atom": 100, "magnetic_order": "none"}, "notes_on_the_results": {"notes": ["Within 1.5 eV of the Fermi level the density of states, per eV and atom and averaged over about 0.1 eV, is highest (0.41) at the lower end of that range. Within 1.5 eV of the Fermi level it is lowest (0.15) at −0.60 eV."]}, "run_times": {"this_property": ["Our DFT code, r²SCAN single point with density of states (8 atoms, 400 k-points, 2,592-point k-mesh for the density of states): 52 s on 4 vCPUs (AMD EPYC)."]}}